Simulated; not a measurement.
{"formula": "Sc4GaS3", "space_group": "I4/mmm", "property": "electric field gradients and quadrupole couplings", "method": {"name": "r²SCAN", "program": "dft", "known_error": "In our tests on 74 crystals, 83 quadrupole couplings of various elements lay typically 10% from the measured ones, and within 25% four times in five, though small ones can be far off."}, "notes": ["The gradients are for atoms at rest. Vzz is the tensor's principal value of largest size. A coupling is the size of eQVzz/h, for the isotope's tabulated quadrupole moment Q (Stone, IAEA, INDC(NDS)-0833, 2021). A site's number counts its element's sites in the structure's order."], "values": {"sites": {"Sc1": {"Vzz_1e21_V_per_m2": -3.63, "asymmetry": 0.1, "isotope": "45Sc", "quadrupole_coupling_size_MHz": 19.3, "highest_NQR_line_MHz": 4.13}, "Sc2": {"Vzz_1e21_V_per_m2": -2.42, "asymmetry": 0.0, "isotope": "45Sc", "quadrupole_coupling_size_MHz": 12.9, "highest_NQR_line_MHz": 2.76}, "Ga": {"Vzz_1e21_V_per_m2": -1.19, "asymmetry": 0.0, "Vzz_axis": "along c (towards a neighbouring Sc)", "isotope": "69Ga", "quadrupole_coupling_size_MHz": 4.94, "highest_NQR_line_MHz": 2.47}, "S1": {"Vzz_1e21_V_per_m2": 1.47, "asymmetry": 0.0, "isotope": "33S", "quadrupole_coupling_size_MHz": 2.46, "highest_NQR_line_MHz": 1.23}, "S2": {"Vzz_1e21_V_per_m2": -0.92, "asymmetry": 0.0, "isotope": "33S", "quadrupole_coupling_size_MHz": 1.54, "highest_NQR_line_MHz": 0.771}}}, "structure": {"cell": {"a": 5.292, "c": 10.594}, "sites": [["Sc", "4c", 0, 0.5, 0], ["Sc", "4e", 0, 0, 0.2504], ["Ga", "2a", 0, 0, 0], ["S", "2b", 0, 0, 0.5], ["S", "4d", 0, 0.5, 0.25]], "relaxed_in": "r²SCAN", "starting_structure": "a calculated one from the Alexandria database"}, "ground_state": {"method": "r²SCAN", "program": "dft", "energy_above_hull_meV_per_atom": 23, "magnetic_order": "none"}, "notes_on_the_results": {"notes": ["By Löwdin's projections, Ga's p orbital along the axis of Vzz holds 0.99 electrons, and the two across it 0.94 each on average. These counts move charge from anions to cations, so they compare only between sites with like neighbours, and to about 0.03 electron. In our tests an imbalance of under 0.2 electron followed the gradient poorly.", "At Sc1, Sc2, S1 and S2, a coarser mesh of k-points may change the gradient by up to a quarter, or by 0.04 × 10²¹ V/m² where it is small."]}, "run_times": {"this_property": ["r²SCAN single point with electric field gradients (8 atoms, 3,200 k-points): 12 s on 16 vCPUs (AMD EPYC).", "r²SCAN single point with electric field gradients (8 atoms, 1,600 k-points): 21 s on 4 vCPUs (AMD EPYC).", "r²SCAN single point (8 atoms, 600 k-points): 13 s on 4 vCPUs (AMD EPYC).", "Together these used 5.5 vCPU-minutes."]}}